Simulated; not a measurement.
{"formula": "Pd14PtZn", "space_group": "P4/mmm", "property": "relaxed structure and formation energy", "method": {"name": "r²SCAN", "program": "dft", "known_error": "On alloys and other crystals with few anions or none in our tests, it missed measured formation enthalpies by 0.05 eV per atom and volumes by 1.5% on average. Its competing phases and elements may have used any of our builds. Put on one zero, their energies agreed within 0.13 meV per atom in nine of ten, but about one magnetic run in fifty ended in another state."}, "notes": ["A learned potential took the relaxation's first steps, and DFT finished it. No distortion of lower symmetry was looked for, except any that an order of spins or orbitals brings, so the crystal may be unstable against one.", "The values with spin–orbit coupling rest on a further run, with no atom moved and the spins started along c. All the others leave it out.", "The hull is built from a list of measured and predicted phases of these elements, in the same method. Most of those were relaxed by a learned potential and then loosely by DFT, which in a few left the potential's cell as it was.", "In our tests the cohesive energies of 22 transition metals missed by 0.4 eV per atom on average, and a compound carries its elements' errors in proportion.", "The states at the Fermi level are averaged over about 0.1 eV.", "A label such as Pd1 counts that element's sites, in the structure's order.", "The formation energy is relative to fcc Pd (ferromagnetic in r²SCAN, unlike the real metal; the moments lower that metal by about 10 meV per Pd atom), fcc Pt and hcp Zn.", "The magnetic orders were compared without spin–orbit coupling, which is strong on Pt, and can change which is lowest."], "caution": "Some of these results are doubtful; see the notes after them.", "values": {"formation_energy_eV_per_atom": -0.098, "energy_above_hull_meV_per_atom": 3, "cohesive_energy_eV_per_atom": 4.13, "band_gap_eV": 0.0, "states_at_fermi_level_per_eV_per_atom": 1.19, "unenhanced_sommerfeld_coefficient_mJ_per_K2_per_mol_of_atoms": 2.8, "density_g_per_cm3": 12.22, "volume_Å3_per_atom": 14.87, "magnetic_order": "ferromagnetic", "kind_of_order_is_decided_in_this_method": true, "net_moment_μB_per_formula_unit": 5.09, "formation_energy_with_spin_orbit_eV_per_atom": -0.099, "band_gap_with_spin_orbit_eV": 0.0, "states_at_fermi_level_with_spin_orbit_per_eV_per_atom": 1.3, "dimensions_of_bonding": 3, "is_polar": false, "nearest_neighbours_Å": {"Pd–Pd": 2.74, "Pd–Zn": 2.74, "Pd–Pt": 2.75}, "neighbours": {"Pd1, Pd2 and Pd4": "12 Pd at 2.76 to 2.79 Å [cuboctahedron]", "Pd3": "8 Pd at 2.75 Å, 2 Pt at 2.76 Å and 2 Zn at 2.76 Å [cuboctahedron]", "Pd5": "1 Zn at 2.74 Å, 10 Pd at 2.74 to 2.79 Å and 1 Pt at 2.75 Å [cuboctahedron]", "Pt": "12 Pd (8 at 2.75 and 4 at 2.76 Å) [cuboctahedron]", "Zn": "12 Pd (8 at 2.74 and 4 at 2.76 Å) [cuboctahedron]"}, "shortest_distances_of_other_pairs_Å": {"Pt–Zn": 3.9}, "lowest_mixture_of_other_formulas": [{"formula": "Pd6PtZn", "space_group": "Fm-3m", "share_of_atoms": 0.5, "formation_energy_eV_per_atom": -0.2, "structure_is_by_analogy": true}, {"formula": "Pd", "share_of_atoms": 0.5}], "energy_above_that_mixture_meV_per_atom": 3}, "structure": {"cell": {"a": 5.513, "c": 7.825}, "sites": [["Pd", "1a", 0, 0, 0], ["Pd", "1c", 0.5, 0.5, 0], ["Pd", "2e", 0, 0.5, 0.5], ["Pd", "2f", 0, 0.5, 0], ["Pd", "8r", 0.2515, 0.2515, 0.253], ["Pt", "1b", 0, 0, 0.5], ["Zn", "1d", 0.5, 0.5, 0.5]], "relaxed_in": "r²SCAN", "before_relaxation": {"source": "a guess, made by putting other elements into another crystal's structure, and relaxing or resizing it with learned potentials", "space_group": "P4/mmm", "cell": {"a": 5.498, "c": 7.83}, "sites": [["Pd", "1a", 0, 0, 0], ["Pd", "1c", 0.5, 0.5, 0], ["Pd", "2e", 0, 0.5, 0.5], ["Pd", "2f", 0, 0.5, 0], ["Pd", "8r", 0.2514, 0.2514, 0.2536], ["Pt", "1b", 0, 0, 0.5], ["Zn", "1d", 0.5, 0.5, 0.5]]}}, "notes_on_the_results": {"notes": ["Learned potentials relaxed some other structures of this formula and put them higher, and DFT didn't calculate them, so one may still be lower. The nearest is in space group Amm2, and is estimated to lie about 25 meV per atom higher.", "The relaxed crystal is itself among the listed phases, one built by analogy with a form of MgPd₁₄Pt.", "DFT often gives a metal weak moments that the real one lacks, so this one's may not be real."]}, "run_times": {"relaxation_and_ground_state": ["The learned potential PET-MAD, first guess at the structure, which DFT may not use (16 atoms): 14 s on 4 vCPUs (AMD EPYC).", "r²SCAN single point, 2 runs (16 atoms): 23 s (36 k-points, spin-polarised) and 35 s (245 k-points, light settings) on 4 vCPUs (Intel Xeon).", "r²SCAN single point, 14 runs (16 atoms): from 6 s (245 k-points, spin-polarised, light settings) to 36 s (864 k-points) on 16 vCPUs, summing to 3.9 min.", "r²SCAN relaxation, 2 runs (16 atoms, 5 steps): 17 s (150 k-points, spin-polarised) and 52 s (864 k-points) on 16 vCPUs.", "r²SCAN single point with band energies (16 atoms, 864 k-points, bands at 100 k-points, spin-polarised): 68 s on 16 vCPUs (AMD EPYC).", "r²SCAN single point with density of states (16 atoms, 72 k-points, 576-point k-mesh for the density of states, spin-polarised): 32 s on 16 vCPUs (Intel Xeon).", "r²SCAN+SOC single point with density of states (16 atoms, 72 k-points, 576-point k-mesh for the density of states): 36 s on 16 vCPUs (AMD EPYC).", "Together these used 2.0 vCPU-hours."]}}